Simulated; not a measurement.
{"property": "core-level binding energies and their shifts (XPS)", "surface": "bare RuAl(110)", "species": "HfCp(NMe2)3 ((cyclopentadienyl)tris(dimethylamido)hafnium), adsorbed whole. Its Hf is bonded to 1 Al and 1 Ru of the surface; 4 of its C are each bonded to 1 Ru of the surface; 2 of its N are each bonded to 1 Ru of the surface; 1 of its H is bonded to 1 Ru of the surface. Within the adsorbate 4 Hf–C bonds opened.", "structure_from": "r²SCAN+rVV10 in our DFT code relaxed it, after a search with a learned potential. It's the lowest structure found in which the adsorbate stays whole, but the search also met a lower product of a reaction. In that functional it lies at -3.12 eV from the clean slab and the free adsorbate.", "series": ["Core levels after adsorption of compounds of Hf on bare RuAl(110), changing the ligands", "Core levels after adsorption of HfCp(NMe2)3 on bare silicides and aluminides, changing the compound"], "slab": "The slab was cut from the bulk crystal, with 4 atomic layers. The lowest 2 are held at the bulk's places. Here its cell has 32 Ru, 32 Al, Hf, 11 C, 23 H and 3 N in all, on 1.00 nm², which makes 1.00 of the added species per nm².", "definition": "A binding energy is the energy that takes one electron out of that atom's core shell, with the other electrons relaxed and the nuclei held, as in the main line of an X-ray photoelectron spectrum (XPS). It counts from the Fermi level. For a shift from a gas, the clean face's work function is added. A shift is this line less the other, so that a positive one is a higher binding energy. Its initial-state part is the change in the depth of the shell's Kohn–Sham level without a hole, and its final-state part is the rest, which is negative where the hole is better screened. Satellites, multiplets and vibrations are left out.", "method": "Plane-wave PAW DFT in VASP 6.6.1, in r²SCAN, RPBE and PBEsol, all on that one structure, with a cutoff of 450 eV, real-space projectors, Gaussian smearing of 0.15 eV, a Γ-centred 3×3 mesh, and the Coulomb kernel cut off across the vacuum. The PAW files are Ru, Al_GW, Hf_sv_GW, C, H and N_GW. Each energy is the difference of two self-consistent total energies, with and without the hole (ΔSCF). The hole is spherical and has no spin, and the rest of the core is frozen. The runs have no spin. The electron goes to the Fermi level. Our own classical correction, for a charge and its mirror image with the calculated dipole, takes out the repulsion of the hole's periodic images. Charges are Bader's, from critic2, and count the hole's own. They're only a rough guide to a shift, since a hole makes its atom's basin swell, and the border between two atoms of one element moves easily. So a species' gain of Bader electrons overstates what the hole draws from the slab, most of all where its atom is bonded to the surface. A bond here is a distance within about 0.4 Å of the sum of two covalent radii.", "scale": "The calculation gives only differences, so each functional is made to match one measured line of each element, which no shift depends on: Hf 4f7/2 at 14.2 eV from the Fermi level in hafnium (as given by the X-Ray Data Booklet); N 1s at 405.52 eV in NH3 gas (as given by Jana and Herbert, 2023); C 1s at 290.84 eV in CH4 gas (as given by Wang and Chong, 2025); Ru 3d5/2 at 280 eV from the Fermi level in ruthenium (as given by the X-Ray Data Booklet); Al 2p3/2 at 72.7 eV from the Fermi level in aluminium (as given by Preobrajenski et al., 2021).", "known_errors": "Our lab check was on faces of metals, clean and with atoms or small molecules. r²SCAN missed 19 measured shifts of the substrate's own top atoms by 0.07 eV on average, or 20% of their mean size (RPBE by 0.06 eV and PBEsol by 0.06 eV), and by 0.1 at most, and had the right sign in 15 of the 15 of 0.2 eV or more. It missed 34 binding energies by 0.20 eV on average, or 0.05% (RPBE by 0.26 eV and PBEsol by 0.27 eV), and by 0.7 at most. In a change of those from one species or surface to another it missed by 0.29 eV, or 23% of the changes' mean size. That met our own marks. It had no case like this one, with such a species on this sort of substrate, so these values' errors may be larger. A transition metal's own line in a compound is less sure: r²SCAN missed 6 measured shifts of Ti, Cr, Fe and Co between gases by 0.45 eV on average, or 18% (HSE06 by 0.30 eV). The scale of Hf, Ru and Al is set in a metallic crystal, and carries over to other materials less well. On such scales r²SCAN's binding energies of gases were off from measurements by -0.1 to +0.1 eV for Sn, -1.2 to -0.3 eV for Ti, -1.1 to -0.3 eV for Cr, +0.3 to +0.4 eV for Fe and +0.2 to +0.9 eV for Co (at most 0.3%), and no other element was tested. A distance between such a line and another element's has that error too, and shifts between like compounds should be surer. On the molecules by which we chose the PAW files, r²SCAN's shifts differed on average from those of all-electron PySCF, whose whole core relaxes, by 0.04 eV for Hf (2%; 3 molecules; 0.25 eV in the final-state part alone), 0.04 eV for N (1%; 8 molecules; 0.02 eV in the final-state part alone), 0.05 eV for C (1%; 10 molecules; 0.03 eV in the final-state part alone), 0.34 eV for Ru (5%; 3 molecules; 0.07 eV in the final-state part alone) and 0.15 eV for Al (6%; 6 molecules; 0.09 eV in the final-state part alone). In tests on Al, Cu or Ru, a line moved by 0.02 eV on average and 0.07 at most with the holes twice as far apart, at the same coverage (6 holes, in PBEsol); by 0.01 eV on average and 0.02 at most with a finer k-mesh (6 holes, in PBEsol); by 0.04 eV on average and 0.14 at most with a cutoff of 600 eV and exact projectors (6 holes, in r²SCAN). At the top of a tall species the holes' distance moved one by 0.11 eV. No thicker slab of a metal was tested. No shift of a surface species from a free molecule was checked against measurements, and such a one also has the error of the face's vacuum level. The lines are for this coverage, and include the field of the species in the other cells. In three PBEsol tests outside metals, a quarter of the coverage moved a line by 0.14 to 0.37 eV, or 14 to 27% of the species' change to the vacuum level. A line also depends on its structure: bonds 0.02 Å shorter moved one molecule's Hf 4f by 0.22 eV.", "doubts_on_the_structure": ["It counts as whole, but has 4 Hf–C bonds stretched by over 18%, and so has gone part of the way to a reaction."], "not_calculated": "The lines of 1 further sort of atom in or beside the species.", "substrate": {"about": "Its own lines are of a hole in a supercell of 128 atoms of the bulk crystal, at the slab's calculated lattice. The scales' crystals have lattices of their own, so even a pure metal's line can differ a little from the one that sets its scale.", "binding_energy_eV": {"Ru 3d5/2": {"r²SCAN": 278.67, "RPBE": 278.71, "PBEsol": 278.68}, "Al 2p3/2": {"r²SCAN": 71.62, "RPBE": 71.71, "PBEsol": 71.67}}, "clean_face's_work_function_eV": {"r²SCAN": 4.75, "RPBE": 4.58, "PBEsol": 4.8}, "work_function_with_the_species_in_r²SCAN_eV": 3.41}, "lines": [{"line": "Hf 4f7/2", "atom": "Hf1", "which_is": "Hf in HfCp(NMe2)3, bonded to 3 N and C, and to Ru and Al of the surface", "atoms_like_it_with_itself": 1, "bond_lengths_ang": {"N": [2.09, 2.13, 2.15], "C": [2.28], "surface Ru": [2.86], "surface Al": [2.94]}, "height_over_the_clean_face's_outermost_heavy_atom_ang": 2.6, "binding_energy_eV": {"r²SCAN": 14.92, "RPBE": 14.83, "PBEsol": 14.72}, "shifts": [{"from": "free HfCp(NMe2)3's Hf bonded to 3 N and 5 C", "eV": {"r²SCAN": -0.78, "RPBE": -0.82, "PBEsol": -0.65}, "initial-state_part_in_r²SCAN_eV": 1.38, "final-state_part_in_r²SCAN_eV": -2.16}], "in_r²SCAN": {"bader_charge_without_and_with_the_hole_e": [2.14, 1.91], "species'_gain_of_bader_electrons_with_the_hole": 0.99, "correction_for_the_hole's_images_already_included_eV": -0.01}}, {"line": "N 1s", "atom": "N2", "which_is": "N in HfCp(NMe2)3, bonded to 2 C and Hf, and to Ru of the surface", "atoms_like_it_with_itself": 2, "bond_lengths_ang": {"C": [1.46, 1.47], "Hf": [2.13], "surface Ru": [2.25]}, "height_over_the_clean_face's_outermost_heavy_atom_ang": 2.4, "binding_energy_eV": {"r²SCAN": 398.52, "RPBE": 398.57, "PBEsol": 398.74}, "shifts": [{"from": "free HfCp(NMe2)3's N bonded to 2 C and Hf (the mean of 3 such atoms, at 402.88 eV in r²SCAN, which lie from 402.71 to 402.98)", "eV": {"r²SCAN": 0.39, "RPBE": 0.33, "PBEsol": 0.46}, "initial-state_part_in_r²SCAN_eV": 2.48, "final-state_part_in_r²SCAN_eV": -2.09}], "in_r²SCAN": {"bader_charge_without_and_with_the_hole_e": [-1.22, -1.19], "species'_gain_of_bader_electrons_with_the_hole": 0.66, "correction_for_the_hole's_images_already_included_eV": -0.02}}, {"line": "C 1s", "atom": "C3", "which_is": "C in HfCp(NMe2)3, bonded to H and 2 C, and to Ru of the surface", "atoms_like_it_with_itself": 4, "bond_lengths_ang": {"H": [1.09], "C": [1.44, 1.52], "surface Ru": [2.18]}, "height_over_the_clean_face's_outermost_heavy_atom_ang": 2.2, "binding_energy_eV": {"r²SCAN": 283.82, "RPBE": 283.89, "PBEsol": 284.02}, "shifts": [{"from": "free HfCp(NMe2)3's C bonded to H, 2 C and Hf", "eV": {"r²SCAN": -1.37, "RPBE": -1.37, "PBEsol": -1.17}, "initial-state_part_in_r²SCAN_eV": 1.19, "final-state_part_in_r²SCAN_eV": -2.56}], "in_r²SCAN": {"bader_charge_without_and_with_the_hole_e": [-0.13, -1.14], "species'_gain_of_bader_electrons_with_the_hole": 0.88, "range_of_the_like_atoms'_initial-state_shifts_from_this_one_eV": [-0.03, 0.12], "correction_for_the_hole's_images_already_included_eV": 0.0}}, {"line": "N 1s", "atom": "N4", "which_is": "N in HfCp(NMe2)3, bonded to 2 C and Hf", "atoms_like_it_with_itself": 1, "bond_lengths_ang": {"C": [1.44, 1.45], "Hf": [2.09]}, "height_over_the_clean_face's_outermost_heavy_atom_ang": 4.6, "doubt": "With a hole in every cell the work function is under 2 eV, so the species probably draws too many electrons. In one such test, putting the holes twice as far apart cut those by 30%, and the line by 0.11 eV. The hole draws much of an electron from the slab, although it lies over 4 Å above the surface. That state may be weak in a spectrum, whose main line would then lie higher.", "binding_energy_eV": {"r²SCAN": 397.85, "RPBE": 397.89, "PBEsol": 398.05}, "shifts": [{"from": "free HfCp(NMe2)3's N bonded to 2 C and Hf (the mean of 3 such atoms, at 402.88 eV in r²SCAN, which lie from 402.71 to 402.98)", "eV": {"RPBE": -0.36, "PBEsol": -0.23}, "initial-state_part_in_r²SCAN_eV": 1.21, "final-state_part_in_r²SCAN_eV": -1.49}], "in_r²SCAN": {"bader_charge_without_and_with_the_hole_e": [-1.28, -1.19], "species'_gain_of_bader_electrons_with_the_hole": 0.77, "correction_for_the_hole's_images_already_included_eV": -0.19}}, {"line": "C 1s", "atom": "C5", "which_is": "C in HfCp(NMe2)3, bonded to H, 2 C and Hf", "atoms_like_it_with_itself": 1, "bond_lengths_ang": {"H": [1.11], "C": [1.52, 1.52], "Hf": [2.28]}, "height_over_the_clean_face's_outermost_heavy_atom_ang": 2.5, "binding_energy_eV": {"r²SCAN": 283.47, "RPBE": 283.55, "PBEsol": 283.69}, "shifts": [{"from": "free HfCp(NMe2)3's C bonded to H, 2 C and Hf", "eV": {"r²SCAN": -1.68, "RPBE": -1.67, "PBEsol": -1.46}, "initial-state_part_in_r²SCAN_eV": 0.63, "final-state_part_in_r²SCAN_eV": -2.31}], "in_r²SCAN": {"bader_charge_without_and_with_the_hole_e": [-0.52, -1.24], "species'_gain_of_bader_electrons_with_the_hole": 0.77, "correction_for_the_hole's_images_already_included_eV": -0.01}}, {"line": "C 1s", "atom": "C6", "which_is": "C in HfCp(NMe2)3, bonded to 3 H and N", "atoms_like_it_with_itself": 6, "bond_lengths_ang": {"H": [1.09, 1.1, 1.1], "N": [1.46]}, "height_over_the_clean_face's_outermost_heavy_atom_ang": 2.9, "binding_energy_eV": {"r²SCAN": 285.48, "RPBE": 285.46, "PBEsol": 285.44}, "shifts": [{"from": "free HfCp(NMe2)3's C bonded to 3 H and N", "eV": {"r²SCAN": -0.52, "RPBE": -0.63, "PBEsol": -0.49}, "initial-state_part_in_r²SCAN_eV": 1.56, "final-state_part_in_r²SCAN_eV": -2.08}], "in_r²SCAN": {"bader_charge_without_and_with_the_hole_e": [0.3, -0.81], "species'_gain_of_bader_electrons_with_the_hole": 0.6, "range_of_the_like_atoms'_initial-state_shifts_from_this_one_eV": [0.48], "correction_for_the_hole's_images_already_included_eV": -0.03}}, {"line": "Ru 3d5/2", "atom": "Ru7", "which_is": "surface Ru bonded to 6 Al and 4 Ru, and to N and Hf of the species", "atoms_like_it_with_itself": 1, "bond_lengths_ang": {"Al": [2.55, 2.58, 2.6, 2.65, 2.66, 2.71], "Ru": [2.88, 3.08, 3.09, 3.13], "species N": [2.22], "species Hf": [2.86]}, "height_over_the_clean_face's_outermost_heavy_atom_ang": 0.2, "binding_energy_eV": {"r²SCAN": 278.97, "RPBE": 278.98, "PBEsol": 278.96}, "shifts": [{"from": "the substrate's own line", "eV": {"r²SCAN": 0.3}, "initial-state_part_in_r²SCAN_eV": 0.32, "final-state_part_in_r²SCAN_eV": -0.02}], "in_r²SCAN": {"bader_charge_without_and_with_the_hole_e": [-1.6, -1.46], "correction_for_the_hole's_images_already_included_eV": 0.0}}, {"line": "Al 2p3/2", "atom": "Al8", "which_is": "surface Al bonded to 6 Ru and 4 Al, and to Hf of the species", "atoms_like_it_with_itself": 1, "bond_lengths_ang": {"Ru": [2.58, 2.58, 2.62, 2.63, 2.63, 2.65], "Al": [2.93, 2.93, 2.93, 3.01], "species Hf": [2.94]}, "height_over_the_clean_face's_outermost_heavy_atom_ang": 0.1, "binding_energy_eV": {"r²SCAN": 72.07, "RPBE": 72.16, "PBEsol": 72.13}, "shifts": [{"from": "the substrate's own line", "eV": {"r²SCAN": 0.45, "RPBE": 0.45, "PBEsol": 0.46}, "initial-state_part_in_r²SCAN_eV": 0.6, "final-state_part_in_r²SCAN_eV": -0.15}], "in_r²SCAN": {"bader_charge_without_and_with_the_hole_e": [1.8, 0.34], "correction_for_the_hole's_images_already_included_eV": 0.0}}, {"line": "Ru 3d5/2", "atom": "Ru9", "which_is": "surface Ru bonded to H, 6 Al and 4 Ru", "atoms_like_it_with_itself": 1, "bond_lengths_ang": {"H": [2.07], "Al": [2.57, 2.57, 2.59, 2.6, 2.6, 2.62], "Ru": [2.88, 2.98, 3.0, 3.01]}, "height_over_the_clean_face's_outermost_heavy_atom_ang": 0.0, "binding_energy_eV": {"r²SCAN": 278.51, "RPBE": 278.55, "PBEsol": 278.55}, "shifts": [{"from": "the substrate's own line", "eV": {"r²SCAN": -0.16, "RPBE": -0.15, "PBEsol": -0.13}, "initial-state_part_in_r²SCAN_eV": -0.04, "final-state_part_in_r²SCAN_eV": -0.12}], "in_r²SCAN": {"bader_charge_without_and_with_the_hole_e": [-1.7, -1.54], "correction_for_the_hole's_images_already_included_eV": 0.0}}, {"line": "Ru 3d5/2", "atom": "Ru10", "which_is": "surface Ru bonded to 6 Al and 4 Ru, and to 2 C of the species", "atoms_like_it_with_itself": 2, "bond_lengths_ang": {"Al": [2.54, 2.54, 2.59, 2.62, 2.63, 2.66], "Ru": [2.99, 3.02, 3.04, 3.07], "species C": [2.18, 2.24]}, "height_over_the_clean_face's_outermost_heavy_atom_ang": 0.1, "binding_energy_eV": {"r²SCAN": 278.91, "RPBE": 278.95, "PBEsol": 278.91}, "shifts": [{"from": "the substrate's own line", "eV": {"r²SCAN": 0.25, "RPBE": 0.24, "PBEsol": 0.23}, "initial-state_part_in_r²SCAN_eV": 0.19, "final-state_part_in_r²SCAN_eV": 0.06}], "in_r²SCAN": {"bader_charge_without_and_with_the_hole_e": [-1.52, -1.43], "correction_for_the_hole's_images_already_included_eV": 0.0}}], "agreement_of_the_functionals": {"shifts_whose_sign_they_agree_on": 10, "shifts_whose_sign_they_disagree_on": 0, "their_mean_span": "0.11 eV, or 17% of the shifts' mean size"}, "clean_face's_top_atoms'_binding_energies_in_r²SCAN_eV": ["Ru bonded to 6 Al and 4 Ru, 0.0 Å deep: 278.53", "Al bonded to 6 Ru and 4 Al, 0.0 Å deep: 71.71", "Al bonded to 8 Ru and 6 Al, 2.1 Å deep: 71.68", "Ru bonded to 8 Al and 6 Ru, 2.1 Å deep: 278.81"], "structure": {"about": "In Å, with z along the outward normal. The atoms with lines are numbered, and the rest of the species and the slab's nearest atoms follow.", "cell_ang": [[11.907, 0.0, 0.0], [-5.954, 8.42, 0.0], [0.0, 0.0, 23.0]], "atoms": ["Hf1 0.00 0.00 0.00", "N2 -1.87 -1.00 -0.13", "C3 1.09 3.17 -0.37", "N4 0.05 -0.10 2.08", "C5 -0.10 2.28 -0.04", "C6 -1.99 -2.39 0.32", "Ru7 1.48 -0.59 -2.37", "Al8 -0.09 1.54 -2.51", "Ru9 4.36 -0.50 -2.53", "Ru10 1.41 3.70 -2.46", "C -1.30 3.14 -0.38", "C -0.87 4.50 -0.54", "C 0.62 4.52 -0.53", "H -0.12 2.17 1.07", "H -2.24 2.93 0.12", "H -1.41 5.34 -0.11", "H 1.13 5.38 -0.11", "H 2.03 2.99 0.15", "C -3.01 -0.25 0.41", "H -1.98 -2.45 1.41", "H -2.92 -2.85 -0.03", "H -1.18 -3.01 -0.08", "H -2.86 0.83 0.29", "H -3.94 -0.51 -0.12", "H -3.15 -0.47 1.48", "C 1.20 0.61 2.61", "C -0.73 -0.63 3.17", "H 1.79 1.07 1.82", "H 0.90 1.43 3.29", "H 1.87 -0.05 3.18", "H -1.04 0.16 3.87", "H -1.63 -1.13 2.82", "H -0.16 -1.37 3.77", "C 3.24 -0.36 0.13", "N 1.94 -0.90 -0.22", "C 1.81 -2.24 0.38", "H 4.07 -0.81 -0.51", "H 3.28 0.72 0.01", "H 3.53 -0.61 1.16", "H 0.78 -2.61 0.27", "H 2.05 -2.21 1.44", "H 2.44 -2.99 -0.12", "Ru -1.61 3.68 -2.47", "Ru -1.61 -0.60 -2.33", "Al -0.10 5.79 -2.60", "Ru 7.36 -0.51 -2.60", "Al 2.84 1.61 -2.61", "Al 2.87 5.76 -2.66", "Al 2.92 -2.68 -2.68", "Al 2.88 -0.51 -4.64", "Al 5.86 1.58 -2.56", "Ru -1.55 1.57 -4.63", "Ru 1.38 1.57 -4.64", "Al -0.07 -2.64 -2.63", "Al 5.85 -0.50 -4.65", "Al -0.08 3.70 -4.61", "Al 2.87 3.69 -4.68", "Al -0.09 -0.53 -4.58", "Al -3.02 1.56 -2.58", "Ru 4.38 1.59 -4.66", "Ru 4.40 3.67 -2.61", "Ru 4.39 -2.61 -4.68", "Ru 1.39 5.82 -4.67", "Ru 1.40 -2.62 -4.68", "Ru 7.35 3.66 -2.61"]}, "run_times": ["the ground state of a slab in VASP, in PBEsol and then RPBE and then r²SCAN (102 atoms): 1,425 s on 16 vCPUs (Intel Xeon).", "a core hole of a slab in VASP, in PBEsol and then RPBE and then r²SCAN, 10 runs (102 atoms): 1,130 to 2,414 s each on 16 vCPUs (AMD EPYC, Intel Xeon)."]}